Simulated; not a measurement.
{"formula": "Cu2ZnSiSe4", "space_group": "I-42m", "property": "relaxed structure and formation energy", "method": {"name": "r²SCAN", "program": "dft", "known_error": "On compounds other than oxides and halides in our tests, it missed measured formation enthalpies by 0.06 eV per atom and volumes by 1.6% on average. Its competing phases and elements may have used any of our builds. Put on one zero, their energies agreed within 0.13 meV per atom in nine of ten, but about one magnetic run in fifty ended in another state."}, "notes": ["A learned potential took the relaxation's first steps, and DFT finished it. No distortion of lower symmetry was looked for, except any that an order of spins or orbitals brings, so the crystal may be unstable against one.", "The hull is built from a list of measured and predicted phases of these elements, in the same method. Most of those were relaxed by a learned potential and then loosely by DFT, which in a few left the potential's cell as it was.", "In our tests the cohesive energies of 22 transition metals missed by 0.4 eV per atom on average, and a compound carries its elements' errors in proportion.", "The formation energy is relative to fcc Cu, hcp Zn, diamond Si and trigonal Se.", "The relaxed crystal is itself among the listed phases, one from the Materials Project.", "r²SCAN puts Cu's and Ag's filled d levels too high, so such a compound's gap is typically 0.6 to 1.1 eV too narrow, and can close."], "values": {"formation_energy_eV_per_atom": -0.487, "energy_above_hull_meV_per_atom": 6, "cohesive_energy_eV_per_atom": 3.49, "band_gap_eV": 0.8, "gap_is_direct": true, "least_direct_gap_eV": 0.8, "density_g_per_cm3": 5.27, "volume_Å3_per_atom": 21.12, "magnetic_order": "none", "dimensions_of_bonding": 3, "is_polar": false, "nearest_neighbours_Å": {"Si–Se": 2.31, "Cu–Se": 2.39, "Zn–Se": 2.48}, "neighbours": {"Cu": "4 Se at 2.39 Å [CuSe₄ tetrahedron]", "Zn": "4 Se at 2.48 Å [ZnSe₄ tetrahedron]", "Si": "4 Se at 2.31 Å [SiSe₄ tetrahedron]", "Se": "1 Si at 2.31 Å, 2 Cu at 2.39 Å and 1 Zn at 2.48 Å"}, "shortest_distances_of_other_pairs_Å": {"Cu–Cu": 3.9, "Zn–Si": 3.9, "Cu–Zn": 3.91, "Cu–Si": 3.91}, "lowest_mixture_of_other_formulas": [{"formula": "Cu3SiSe4", "space_group": "I-42m", "share_of_atoms": 0.571, "formation_energy_eV_per_atom": -0.36, "structure_is_from": "OQMD"}, {"formula": "ZnSe", "space_group": "F-43m", "share_of_atoms": 0.25, "formation_energy_eV_per_atom": -0.851, "structure_is_from": "the Materials Project"}, {"formula": "SiSe2", "space_group": "P2_1/c", "share_of_atoms": 0.134, "formation_energy_eV_per_atom": -0.526, "structure_is_by_analogy": true}, {"formula": "Cu4Si", "space_group": "P2_13", "share_of_atoms": 0.045, "formation_energy_eV_per_atom": -0.081, "structure_is_from": "our own calculations"}], "energy_above_that_mixture_meV_per_atom": 6}, "measured": ["Measured on Cu2ZnSiSe4 (wurtz-stannite, Pmn21): band gap 2.2 eV (300 K, indirect).", "Measured on Cu2ZnSiSe4 (orthorhombic, wurtzite-derived, Pmn21): band gap 2.2 eV.", "Measured on Cu2ZnSiSe4 (orthorhombic, Pmn21): density 5.25 g/cm³ (calculated from lattice parameters).", "Measured on Cu2ZnSiSe4 (orthorhombic wurtz-stannite, Pmn21): density 5.22 g/cm³ (observed).", "Measured on Cu2ZnSiSe4 (wurtz-stannite, Pmn21): smallest direct gap 2.35 eV (300 K)."], "structure": {"cell": {"a": 5.521, "c": 11.083}, "sites": [["Cu", "4d", 0, 0.5, 0.25], ["Zn", "2a", 0, 0, 0], ["Si", "2b", 0, 0, 0.5], ["Se", "8i", 0.2367, 0.2367, 0.3748]], "relaxed_in": "r²SCAN", "before_relaxation": {"source": "a calculated one from the Materials Project", "space_group": "I-42m", "cell": {"a": 5.591, "c": 11.191}, "sites": [["Cu", "4d", 0, 0.5, 0.25], ["Zn", "2a", 0, 0, 0], ["Si", "2b", 0, 0, 0.5], ["Se", "8i", 0.2363, 0.2363, 0.3745]]}}, "notes_on_the_results": {"notes": ["Through its 4 Se, Cu shares corners with 4 Cu (Cu–Se–Cu 109°), 4 Zn and 4 Si. Through its 4 Se, Zn shares corners with 8 Cu and 4 Si. Through its 4 Se, Si shares corners with 8 Cu and 4 Zn.", "Another structure of this formula, one from the Materials Project in space group I-4, lies 6 meV per atom below the crystal. That structure has a formation energy of −0.493 eV per atom and 21.2 Å³ per atom, and is listed with 8 atoms in its primitive cell. On its own mesh of k-points, that structure's gap is 1.1 eV in r²SCAN.", "The SiSe₂ in the mixture lies 9 meV per atom below a measured form, which is in space group Ibam (COD 2107125).", "Another structure of this formula, one from the Materials Project in space group Pmn2_1, lies 2 meV per atom below the crystal, which counts as a tie, and has nearly the same volume.", "No moments survive from a start with parallel spins.", "The band gap is direct, at Γ."]}, "run_times": {"relaxation_and_ground_state": ["The learned potential PET-MAD, first guess at the structure, which DFT may not use (8 atoms): 12 s on 4 vCPUs (Intel Xeon).", "r²SCAN single point, 3 runs (8 atoms): from 7 s (75 k-points, spin-polarised) to 14 s (256 k-points) on 4 vCPUs (AMD EPYC), summing to 34 s.", "r²SCAN relaxation (8 atoms, 147 k-points, 5 steps): 12 s on 4 vCPUs (AMD EPYC).", "r²SCAN single point with band energies, 2 runs (8 atoms, 147 k-points): 9 s (bands at 3 k-points) and 20 s (bands at 90 k-points) on 4 vCPUs (AMD EPYC).", "Together these used 5.8 vCPU-minutes."]}}